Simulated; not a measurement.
{"formula": "KIn5S8", "space_group": "C2/m", "property": "electric field gradients and quadrupole couplings", "method": {"name": "r²SCAN", "program": "dft", "known_error": "In our tests on 74 crystals, 83 quadrupole couplings of various elements lay typically 10% from the measured ones, and within 25% four times in five, though small ones can be far off."}, "notes": ["The gradients are for atoms at rest. Vzz is the tensor's principal value of largest size. A coupling is the size of eQVzz/h, for the isotope's tabulated quadrupole moment Q (Stone, IAEA, INDC(NDS)-0833, 2021). A site's number counts its element's sites in the structure's order.", "Spin–orbit coupling is left out, which can move the gradients at and beside In. In our tests it moved some heavy elements' by next to nothing, and Bi's in Bi₂Se₃ by over half.", "The remaining notes are on the crystal's structure and ground state.", "The gap in r²SCAN is typically 20 to 30% too narrow, by our tests."], "caution": "Some of these results are doubtful; see the notes after them.", "values": {"sites": {"K": {"Vzz_1e21_V_per_m2": -1.25, "asymmetry": 0.22, "isotope": "39K", "quadrupole_coupling_size_MHz": 1.83, "highest_NQR_line_MHz": 0.922}, "In1": {"Vzz_1e21_V_per_m2": 1.72, "asymmetry": 0.15, "Vzz_axis": "at 51° to its shortest bond (to S)", "isotope": "115In", "quadrupole_coupling_size_MHz": 32.2, "highest_NQR_line_MHz": 5.35}, "In2": {"Vzz_1e21_V_per_m2": -13.0, "asymmetry": 0.36, "Vzz_axis": "towards a neighbouring S", "isotope": "115In", "quadrupole_coupling_size_MHz": 244, "highest_NQR_line_MHz": 40.2}, "In3": {"Vzz_1e21_V_per_m2": -2.31, "asymmetry": 0.42, "Vzz_axis": "along b", "isotope": "115In", "quadrupole_coupling_size_MHz": 43.2, "highest_NQR_line_MHz": 7.09}, "S1": {"Vzz_1e21_V_per_m2": -1.72, "asymmetry": 0.95, "isotope": "33S", "quadrupole_coupling_size_MHz": 2.88, "highest_NQR_line_MHz": 1.64}, "S2": {"Vzz_1e21_V_per_m2": 7.61, "asymmetry": 0.6, "isotope": "33S", "quadrupole_coupling_size_MHz": 12.8, "highest_NQR_line_MHz": 6.75}, "S3": {"Vzz_1e21_V_per_m2": -3.23, "asymmetry": 0.02, "isotope": "33S", "quadrupole_coupling_size_MHz": 5.42, "highest_NQR_line_MHz": 2.71}, "S4": {"Vzz_1e21_V_per_m2": -3.71, "asymmetry": 0.45, "isotope": "33S", "quadrupole_coupling_size_MHz": 6.22, "highest_NQR_line_MHz": 3.21}}}, "structure": {"cell": {"a": 19.099, "b": 3.878, "c": 9.316, "beta": 103.46}, "sites": [["K", "2a", 0, 0, 0], ["In", "2d", 0, 0.5, 0.5], ["In", "4i", 0.145, 0, 0.4091], ["In", "4i", 0.2129, 0, 0.8379], ["S", "4i", 0.0857, 0, 0.6241], ["S", "4i", 0.2618, 0, 0.3454], ["S", "4i", 0.3355, 0, 0.0251], ["S", "4i", 0.4315, 0, 0.7159]], "relaxed_in": "r²SCAN", "starting_structure": "a calculated one from the Materials Project"}, "ground_state": {"method": "r²SCAN", "program": "dft", "energy_above_hull_meV_per_atom": 0, "magnetic_order": "none"}, "notes_on_the_results": {"notes": ["By Löwdin's projections, In1's p orbital along the axis of Vzz holds 0.52 electrons, and the two across it 0.51 each on average; In2's p orbital along the axis of Vzz holds 0.54 electrons, and the two across it 0.48 each on average; In3's p orbital along the axis of Vzz holds 0.51 electrons, and the two across it 0.51 each on average. These counts move charge from anions to cations, so they compare only between sites with like neighbours, and to about 0.03 electron. In our tests an imbalance of under 0.2 electron followed the gradient poorly.", "Where the asymmetry is near 1, Vzz's sign and axis say little."]}, "run_times": {"this_property": ["r²SCAN single point with electric field gradients (14 atoms, 144 k-points): 7 s on 16 vCPUs (AMD EPYC).", "r²SCAN single point (14 atoms, 144 k-points): 9 s on 16 vCPUs (AMD EPYC).", "Together these used 4.3 vCPU-minutes."]}}